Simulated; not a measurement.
{"property": "capture of carriers at a defect's level", "host": "rutile SnO₂", "formula": "SnO2", "space_group": "P4_2/mnm", "defect": "Bi on a site of Sn", "symbol": "Bi_Sn", "level": "(0/-1)", "series": ["Capture at the levels of Bi_Sn in rutile SnO₂", "Capture at the (0/-1) level of Bi_Sn in rutile SnO₂, alone and with a neighbouring defect", "Capture at the (0/-1) level of defects on a site of Sn in rutile SnO₂", "Capture at the (0/-1) level of Bi on a cation's site, in several hosts"], "method": "Every value is calculated by DFT, and not measured, in our plane-wave PAW DFT code. Each is under its method's name: the screened hybrid HSE06; DD-r²SCAN, which is r²SCAN with a share of 1/ε∞ = 0.243 of unscreened exact exchange; the middle-range hybrid HISS; or plain r²SCAN, whose gap is too narrow. The cell has 120 sites, on r²SCAN's lattice, with one mean-value k-point and smooth cutoffs centred on 510 eV (HSE06 and HISS) and 540 eV (DD-r²SCAN and r²SCAN). Each charge's start came from a search of many sites, shapes and spins in r²SCAN and HSE06. HSE06 relaxed those starts. To find two states that a downhill path joins, one charge's structure is then given the other charge and relaxed. Each method relaxed both states at those spins, and followed each along the line through the minima, with closed shells kept unpolarised. Lower electronic states were searched for at both minima's structures, and not at the other points. The points take a looser SCF tolerance than the default, which moved a test's energy by under 0.2 meV. Where the carrier leaves its orbital on the defect, the difference of the two curves is extended as a straight line. Levels have Kumagai and Oba's correction (Phys. Rev. B 89, 195205), and count from that method's own band edges. The ions beyond the cell are added, as a second vibration that a point charge displaces, to the relaxation energies, Huang–Rhys factors, light, barriers and cross-sections. Cross-sections follow Alkauskas, Yan and Van de Walle (Phys. Rev. B 90, 075202), on each method's anharmonic curves. All take HSE06's electron–phonon coupling with the bands within 26 meV of the edge, uncorrected for the cell's charge, and a point charge's Sommerfeld factor at HSE06's harmonic mean mass. That analysis is by our own code. There is no spin–orbit coupling, dispersion term, vibrational entropy or narrowing of the gap by vibrations.", "lab_check": {"result": "This kind missed most of the marks that were set before it was compared with measurements. Only its levels passed. The figures are HSE06's, mostly for Si, Ge and GaN, and no gate oxide or silicon nitride was checked.", "levels": "Passed in HSE06 and DD-r²SCAN, and missed in the other two. 55 of 57 were found, and missed by 0.13 eV on average (10% of the gap), and by up to 0.67. DD-r²SCAN's missed by 0.13, HISS's by 0.18 and r²SCAN's by 0.28. Differences within a host missed by 0.14 eV, which is 90% of their mean size, though those over 0.2 eV had the right sign in 93% of pairs. The only three in oxides (Ga₂O₃ and ZnO) were all about 0.4 eV too shallow (34 to 71% of their depth). HSE06's gaps of GaN and AlN are 8% too narrow, and the other hybrids' 5 to 16% too wide. Oxides' gaps may be further off.", "relaxation_energies": "Missed. 20 were too large by 0.17 eV on average (53% of the measured mean), as an offset and not a factor, and the other hybrids' were larger still. In GaN about 0.07 eV of that comes from how the measured ones are defined. Changes within a host were good to 28%, and those over 0.1 eV had the right sign in 96% of pairs. Ten phonon energies were 37% too low, largely as they leave out the ions beyond the cell.", "light": "Missed. All 16 energies were too low, by 0.45 eV on average (17%; DD-r²SCAN's missed by 12% and HISS's by 11%) and by up to 1.3 in ZnO, though changes over 0.2 eV within a host all had the right sign. Ten widths in GaN were within 11% on average, but their order was unreliable.", "cross_sections": "Missed badly. 30 of 44 got a value. The 16 that release under three times their relaxation energy were off by a median factor of 10, and by up to 10⁵. The other 14 were off by a median factor of about 6,000, and by up to 10¹⁰ or more, nearly all too low, as were all 7 at attractive centres.", "barriers": "Missed. The cross-sections' own had a value for only 11, which missed by 0.02 eV on average, or as much as their size. Of the 16 classical barriers on the curves, 8 were under 0.1 eV, and the rest were 0.12 to 2.3 eV. So a high barrier or a small cross-section here doesn't show that the real capture is slow."}, "known_error": "A random sample, of 69 levels of 25 defects, was repeated in HSE06 in a cell about twice as large, at one k-point. In gaps over 2 eV the levels moved by 0.3% of the gap on average, the relaxation energies by 1.5% of their mean and the barriers by 5% of theirs. In narrower gaps those were 1.3%, 7% and 27%, the last mostly in a few cases. Cross-sections typically moved under twofold, but at worst by over 10⁵ (in Ge). By the later, fuller set of those repeats, about one in nine distances between the minima, and one in seven Huang–Rhys factors, moved by 10% or more. Searching 26 crossings in all coordinates changed their barriers by about 20% of their mean, and lowered 5 by over 0.1 eV. In a small cell, VASP's HSE06 repeated 172 sums of the two relaxation energies to 0.3% of their mean in the wider gaps, and to 0.5% in the narrower. In one more it ended in another electronic state, and was 55% higher. A barrier that rests on an extended curve is rough. Searching 47 defects again, with three times the random moves, found a state that was over 0.1 eV lower at 5 of their 154 stable charges (3%), all in oxides.", "definitions": "Q is the mass-weighted distance along the straight line from the higher charge's minimum (x = 0) to the lower's (x = 1). A charge's relaxation energy is its energy at the other's structure above its own minimum. Its phonon energy is from the cell's curvature along Q about that minimum, and its Huang–Rhys factor counts the phonons in its relaxation. A barrier on the curves is the least classical energy at which the two states meet, with the carrier at its band's edge. Tunnelling or a crossing off the line can make a real activation energy far lower, and a repulsive centre's field adds to it. Marcus's is (released − λ)²/4λ, for the mean relaxation energy λ, where the two are within twofold. A capture is inverted if it releases more than the final charge's relaxation energy. Light's energies are vertical ones, between the level and that band's edge. They're given where they lie in the gap and both charges keep the carrier on the defect, and don't show that it glows. A width is at half height, for a Gaussian. It takes one vibration along the line for all those in the cell, and so is narrower than they would give wherever soft and stiff ones both take part. A cross-section is for direct capture by many phonons alone, into one final structure, and is the coefficient over √(3kT/m), with the density-of-states mass. It leaves out capture through excited or hydrogen-like states, other vibrations, Auger capture and light, so a real one can be far larger. The carrier is taken to be in its band, though many oxides trap holes by themselves. A host's atom between the sites, with an empty site beside it, has sometimes just swung aside by about 1 Å, with its bonds whole. A small v is a vacancy.", "band_gap_eV": {"HSE06": 2.86, "DD-r²SCAN": 3.99, "HISS": 4.05, "r²SCAN": 1.78}, "level_above_valence_band_eV": {"HSE06": 2.5, "DD-r²SCAN": 3.06, "HISS": 3.06, "r²SCAN": 1.72}, "distance_between_the_minima_u½Å": {"HSE06": 1.29, "DD-r²SCAN": 1.33, "HISS": 1.37, "r²SCAN": 1.19}, "longest_move_of_an_atom_Å": {"HSE06": 0.09, "DD-r²SCAN": 0.1, "HISS": 0.1, "r²SCAN": 0.08}, "part_of_each_relaxation_energy_from_ions_beyond_the_cell_eV": 0.28, "states": [{"charge": 0, "net_spin_μB": 1, "structure_in_HSE06": "One Bi lies on a 6-fold site of Sn, with 6 O at 2.16 to 2.18 Å.", "relaxation_energy_eV": {"HSE06": 0.78, "DD-r²SCAN": 0.85, "HISS": 0.93, "r²SCAN": 0.66}, "phonon_energy_meV": {"HSE06": 50, "DD-r²SCAN": 53, "HISS": 55, "r²SCAN": 47}, "Huang_Rhys_factor": {"HSE06": 14.0, "DD-r²SCAN": 14.0, "HISS": 15.0, "r²SCAN": 12.0}}, {"charge": -1, "net_spin_μB": 0, "structure_in_HSE06": "One Bi lies on a 6-fold site of Sn, with 6 O at 2.24 to 2.27 Å.", "relaxation_energy_eV": {"HSE06": 0.72, "DD-r²SCAN": 0.83, "HISS": 0.94, "r²SCAN": 0.58}, "phonon_energy_meV": {"HSE06": 50, "DD-r²SCAN": 52, "HISS": 54, "r²SCAN": 45}, "Huang_Rhys_factor": {"HSE06": 12.0, "DD-r²SCAN": 14.0, "HISS": 16.0, "r²SCAN": 10.0}}], "electron_capture": {"reaction": "Bi_Sn(0) + e⁻ → Bi_Sn(-1)", "centre": "neutral", "energy_released_eV": {"HSE06": 0.36, "DD-r²SCAN": 0.93, "HISS": 0.99, "r²SCAN": 0.06}, "barrier_rests_on_an_extended_curve_in": "DD-r²SCAN", "barrier_on_the_curves_eV": {"HSE06": 0.05, "DD-r²SCAN": 0.0, "HISS": 0.0}, "Marcus's_barrier_eV": {"HSE06": 0.05, "DD-r²SCAN": 0.0, "HISS": 0.0, "r²SCAN": 0.13}, "emitted_light_eV": {"DD-r²SCAN": 0.1, "HISS": 0.05}, "absorbed_light_that_frees_the_carrier_eV": {"HSE06": 1.14, "DD-r²SCAN": 1.78, "HISS": 1.92, "r²SCAN": 0.72}, "doubts_on_the_cross_section": "A value over 1.9e-13 cm² passes what s-wave scattering allows at 300 K, so it only shows that the capture is very fast.", "direct_multiphonon_cross_section_at_300_K_cm²": {"HSE06": 3.4e-14, "DD-r²SCAN": 1.9e-13, "HISS": 2e-13, "r²SCAN": 1.3e-15}, "its_range_among_the_hybrids_in_decades": 0.8, "in_HSE06": {"coupling_eV_per_u½Å": 0.34, "coupling_taken_at": "Bi_Sn(-1)", "Sommerfeld_factor_at_300_K": 1.0, "coefficient_at_300_K_cm³_per_s": 8.2e-07, "cross_section_cm²": {"150 K": 4e-14, "450 K": 3.2e-14}, "its_activation_energy_near_300_K_eV": 0.0}}, "hole_capture": {"reaction": "Bi_Sn(-1) + h⁺ → Bi_Sn(0)", "centre": "attractive", "energy_released_eV": {"HSE06": 2.5, "DD-r²SCAN": 3.06, "HISS": 3.06, "r²SCAN": 1.72}, "Marcus's_barrier_eV": {"HSE06": 1.02, "DD-r²SCAN": 1.46, "HISS": 1.21, "r²SCAN": 0.49}, "emitted_light_eV": {"HSE06": 1.72, "DD-r²SCAN": 2.21, "HISS": 2.13, "r²SCAN": 1.06}, "its_width_at_0_K_eV": {"HSE06": 0.51, "DD-r²SCAN": 0.53, "HISS": 0.55, "r²SCAN": 0.48}, "absorbed_light_that_frees_the_carrier_eV": {"DD-r²SCAN": 3.89, "HISS": 4.0}, "doubts_on_the_cross_section": "In HSE06 the capture releases over three times its relaxation energy, where one vibration gives far too little, and other routes usually take over. An attractive centre often captures much faster through its hydrogen-like states.", "direct_multiphonon_cross_section_at_300_K_cm²": {"HSE06": 2e-23, "DD-r²SCAN": "under 1e-24", "HISS": "under 1e-24", "r²SCAN": 1.8e-19}, "in_HSE06": {"coupling_eV_per_u½Å": 0.0067, "coupling_taken_at": "Bi_Sn(-1)", "Sommerfeld_factor_at_300_K": 17.0, "coefficient_at_300_K_cm³_per_s": 2e-16, "cross_section_cm²": {"150 K": 7.3e-24, "450 K": 1.3e-22}, "its_activation_energy_near_300_K_eV": 0.09}}, "agreement_between_methods": {"the_level_lies": {"in the gap's upper half": "HSE06, DD-r²SCAN, HISS and r²SCAN"}, "the_lower_barrier_on_the_curves_is": {"the electron's": "HSE06, DD-r²SCAN, HISS and r²SCAN"}, "the_electron's_capture_is": {"not inverted": "HSE06 and r²SCAN", "inverted": "DD-r²SCAN and HISS"}, "the_hole's_capture_is": {"inverted": "HSE06, DD-r²SCAN, HISS and r²SCAN"}, "range_of_λ_among_the_hybrids_as_percent_of_its_mean": 22}, "atoms_in_HSE06": {"orbital_that_takes_the_carrier": "By Löwdin's projections at x = 0.5 and one k-point, which can make like atoms differ, it has 25% on Bi1 (mostly s), 9% on O5 (mostly p), 9% on O4 (mostly p), 9% on O3 (mostly p), 9% on O6 (mostly p) and 7% on O1 (mostly p), and 6% on the half of the atoms that is furthest from the defect.", "bonds_and_near_distances_that_change_most_Å_from_0_to_-1": ["O3–Bi1 2.184 → 2.273", "O4–Bi1 2.184 → 2.273", "O5–Bi1 2.184 → 2.273", "O6–Bi1 2.184 → 2.273", "O2–Bi1 2.163 → 2.236", "O1–Bi1 2.163 → 2.236"], "columns": "atom | place at x = 0, in Å from the defect's middle | move to x = 1, in Å | moments at x = 0 and 1, in μB | Bader charges likewise", "nearest_atoms": ["Bi1 | 0.00 0.00 0.00 | 0.00 0.00 0.00 | 0.21 0.00 | 2.38 2.12", "O1 | -1.53 1.53 0.00 | -0.05 0.06 0.00 | 0.09 0.00 | -1.27 -1.30", "O2 | 1.53 -1.53 0.00 | 0.05 -0.06 0.00 | 0.09 0.00 | -1.27 -1.30", "O3 | -0.95 -0.96 1.71 | -0.03 -0.02 0.09 | 0.11 0.00 | -1.26 -1.32", "O4 | 0.95 0.96 1.71 | 0.03 0.03 0.09 | 0.11 0.00 | -1.26 -1.32", "O5 | -0.95 -0.96 -1.71 | -0.03 -0.03 -0.09 | 0.11 0.00 | -1.26 -1.32", "O6 | 0.95 0.96 -1.71 | 0.03 0.02 -0.09 | 0.11 0.00 | -1.26 -1.32"]}, "curves_in_HSE06": {"columns": "x | Q in u½Å | the cell's energy in eV above its own minimum, of Bi_Sn(0) | of Bi_Sn(-1). Brackets mark a point that the curve leaves out, as one charge's electrons are changing their state there or before it, and a dash one that wasn't obtained.", "points": ["-2.74 | -3.53 | 2.859 | –", "-1.96 | -2.52 | 1.369 | (2.440)", "-1.12 | -1.45 | 0.544 | (1.487)", "-0.53 | -0.68 | 0.135 | (0.907)", "0.00 | 0.00 | 0.000 | 0.439", "0.25 | 0.32 | 0.032 | 0.257", "0.50 | 0.64 | 0.127 | 0.118", "0.75 | 0.97 | 0.283 | 0.030", "1.00 | 1.29 | 0.501 | 0.000", "1.54 | 1.99 | 1.168 | 0.145", "2.10 | 2.70 | 2.112 | 0.599", "2.68 | 3.46 | 3.352 | 1.393", "3.31 | 4.27 | (4.879) | 2.589"]}, "host_crystal": {"primitive_cell_Å": ["0.0000 0.0000 3.2007", "4.7596 0.0000 0.0000", "0.0000 4.7596 0.0000"], "supercell_matrix": [[-2, 2, -1], [2, -1, -2], [-2, -2, 1]], "nearest_image_Å": 12.4, "means_over_directions_in_r²SCAN": {"optical_permittivity": 4.12, "static_permittivity": 11.2, "mean_longitudinal_optical_phonon_meV": 79}, "masses_of_one_band_and_valley_in_HSE06": {"electron": {"density_of_states": 0.23, "harmonic_mean": 0.23}, "hole": {"density_of_states": 1.4, "harmonic_mean": 1.4}}}, "run_times": ["HSE06 relaxation and search for lower electronic states in our DFT code, 3 runs (120 atoms): 18 to 19 s each on one H100.", "HSE06 in our DFT code: both charges' relaxations, the points of both curves, and the searches for lower electronic states (120 atoms): 125 s on one H100.", "HSE06 relaxation of the perfect supercell, and band edges in the primitive cell, in our DFT code (120 atoms): 16 s on one H200.", "HSE06 electron–phonon couplings with the band edges in our DFT code (120 atoms): 97 s on one H100.", "DD-r²SCAN in our DFT code: both charges' relaxations, the points of both curves, and the searches for lower electronic states (120 atoms): 155 s on one H100.", "DD-r²SCAN relaxation of the perfect supercell, and band edges in the primitive cell, in our DFT code (120 atoms): 12 s on one H200.", "HISS in our DFT code: both charges' relaxations, the points of both curves, and the searches for lower electronic states (120 atoms): 158 s on one H100.", "HISS relaxation of the perfect supercell, and band edges in the primitive cell, in our DFT code (120 atoms): 22 s on one H200.", "r²SCAN in our DFT code: both charges' relaxations, the points of both curves, and the searches for lower electronic states (120 atoms): 563 s on 32 vCPUs (AMD EPYC 9755).", "r²SCAN relaxation of the perfect supercell, and band edges in the primitive cell, in our DFT code (120 atoms): 14 s on 32 vCPUs (Intel Xeon)."]}